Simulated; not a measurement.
{"material": "amorphous SiO₂/largely crystalline HfO₂ with an oxide layer of 75% Ge and 25% Y", "family": "dipole layers between amorphous silica and largely crystalline hafnia", "design": {"dopant": "Ge", "codopant": "Y", "share": 25}, "added_cations_1e14_per_cm2": {"Ge": 5.44, "Y": 1.81}, "method": "Learned potentials made this structure. NEP89 quenched the two films, and PET-MAD relaxed them, and then, with every mass set to 25 u, melted the middle of the stack at 5000 K, held it at 3200 K for 4.5 ps, cooled it to 1400 K in 9 ps and then to 100 K, and relaxed it. r²SCAN at 500 eV (PAW, Γ point, dipole correction) then relaxed it for up to 12 steps, towards 0.12 eV/Å. Atoms tagged 0 stayed where the potentials put them, and those tagged 2 moved as one body. The undoped stacks' and crystalline oxides' values were calculated beforehand in the DFT code, with the same PAW files. A threshold shift is the vacuum step of a blank, which is the same stack with a layer of HfO₂, less this stack's.", "check_against_measurements": "This method missed its check: for six elements, differences between mean shifts were 0.32 V off, where 0.25 was allowed and predicting no change gives 0.44. That supports a large change's direction, and not its size. The other quantities are unchecked. No measured shift was compared for Ge. Measured with Y alone, in other stacks: −0.14 V for 0.1 nm of its oxide, and −0.22 V for 0.7 nm (Zheng et al., IEEE Transactions on Electron Devices, 2022).", "limits": "There is no silicon channel, gate metal or fixed charge, and the layer was put at the interface by hand. The potentials have no explicit long-range electrostatics. PET-MAD's energies favour large dipoles more than r²SCAN's do, so it probably exaggerates differences between layers. The slab's free faces can set its gap. The melt's height is fixed by an assumed volume for each oxide, which the added thickness mostly repeats.", "note": "This is one small glass. Its step scatters from glass to glass by 0.6 to 1.2 V, depending on the layer, so only the mean of many is a prediction. A state's shares are as the DFT code divides it among the atoms, and another division would give other shares.", "zero_of_the_shifts": "The blank only adds HfO₂ to HfO₂, which should shift nothing, yet its vacuum step lies 0.26 ± 0.05 V from that of the stack with no layer, for an unknown cause. So the zero of these shifts is unsure by about that much, and those from the blank were mostly more negative than the measured ones. This layer's mean shift is negative from the blank and positive from the stack with no layer, so the calculation doesn't show which way it moves a threshold.", "threshold_shift_of_all_cells_V": {"mean": -0.084, "standard_error": 0.071, "cells": 126, "mean_from_the_stack_with_no_layer": 0.177}, "r2SCAN": {"vacuum_step_hafnia_less_silica_eV": -0.528, "slab_gap_eV": 3.347, "highest_filled_state_shares": {"O": 0.95, "Si": 0.0, "Hf": 0.04, "Ge": 0.01, "Y": 0.0}, "lowest_empty_state_shares": {"O": 0.59, "Si": 0.03, "Hf": 0.05, "Ge": 0.23, "Y": 0.11}, "threshold_shift_V": -0.574, "largest_force_left_eV_per_angstrom": 0.115, "dopants": {"Ge": {"effective_coordination_number": 4.08, "oxygen_bond_angstrom": 1.771, "share_of_its_oxygens_on_Si": 0.35, "share_of_its_oxygens_on_Hf": 0.35}, "Y": {"effective_coordination_number": 4.31, "oxygen_bond_angstrom": 2.207, "share_of_its_oxygens_on_Si": 0.5, "share_of_its_oxygens_on_Hf": 0.4}}, "Si_O_Si_bridges": 43, "oxygens_on_one_Si": 11, "O_O_bonds": 0}, "structure_from_the_learned_potentials": {"cell_angstrom": [10.5, 10.5, 29.0], "elements": "O Si O Si O O Si Si O Si O Si O O O O Si O O O O Si Si O O O Si O O O O O Si O O O O Si O O O O Si O O Si Si Si O O O Si O O Si O O O O O O Si Si O O O O O Si Si Si Si O O O O O Hf O Hf O Hf O O O O Hf O O O Hf O O O Hf Hf O O O O O Hf O O O Hf O O O O O Hf Hf Hf Hf Hf Hf O O Hf O O O O Hf Hf O Hf O O Hf O Hf O O O O Hf Hf Hf O O O O Ge O Ge Y O O O O O Ge O O O O Ge Ge Ge O O O O O Y", "tags": "11000111100000111010100001100110101010001001010000001100100111111111110012121112111122121221121111122122122212211212212221221212222211112212121111111111111111111111111", "positions_angstrom": [[3.651, 9.68, 15.705], [6.767, 1.117, 10.528], [5.775, 4.204, 5.467], [0.482, 7.724, 6.11], [7.397, 4.171, 7.477], [4.349, 4.643, 12.191], [4.749, 9.897, 12.024], [6.101, 7.637, 13.766], [6.761, 3.614, 12.685], [7.151, 4.893, 6.03], [1.87, 5.605, 8.346], [2.647, 4.184, 8.356], [4.549, 8.046, 6.368], [10.038, 4.964, 7.342], [6.796, 2.436, 9.562], [9.953, 5.93, 12.478], [5.959, 6.634, 9.849], [0.224, 9.252, 5.566], [7.135, 7.811, 9.85], [6.677, 8.81, 7.481], [5.47, 0.742, 11.417], [1.114, 0.074, 6.019], [10.056, 5.0, 5.711], [2.691, 8.866, 8.272], [0.391, 0.531, 7.387], [3.125, 4.127, 9.933], [3.427, 5.366, 10.963], [0.072, 7.45, 7.686], [1.223, 1.496, 5.237], [10.299, 6.035, 9.884], [9.434, 3.136, 13.235], [8.544, 4.627, 5.206], [2.593, 9.644, 9.722], [0.797, 4.043, 5.23], [2.029, 5.999, 11.481], [3.434, 2.932, 5.522], [6.965, 10.352, 9.593], [5.918, 7.465, 6.999], [4.088, 4.281, 7.621], [10.306, 6.548, 5.228], [0.267, 1.813, 15.696], [8.363, 1.619, 7.572], [0.286, 5.98, 8.366], [0.878, 1.287, 11.939], [2.669, 10.062, 6.072], [6.003, 4.906, 12.129], [9.507, 0.617, 8.194], [7.537, 9.067, 8.827], [5.611, 6.534, 8.292], [2.092, 7.518, 6.058], [8.942, 9.605, 8.299], [4.738, 3.371, 6.424], [7.987, 1.293, 11.6], [10.037, 1.104, 9.668], [7.131, 2.637, 7.962], [1.788, 3.089, 7.484], [0.582, 3.913, 11.123], [5.706, 2.26, 7.195], [6.842, 6.506, 6.062], [7.525, 7.847, 14.408], [3.787, 9.361, 10.8], [0.883, 0.62, 10.443], [3.902, 8.093, 16.028], [4.42, 6.592, 10.492], [6.567, 5.349, 10.666], [1.104, 9.47, 10.463], [4.062, 10.399, 13.391], [2.326, 0.796, 9.631], [4.391, 0.536, 14.892], [0.433, 5.554, 11.308], [1.808, 2.898, 5.846], [3.081, 8.616, 6.706], [2.107, 4.032, 16.33], [2.054, 9.037, 23.79], [5.508, 0.547, 20.053], [5.554, 9.035, 23.786], [5.612, 5.567, 20.013], [0.405, 6.784, 19.567], [3.718, 0.097, 18.139], [3.805, 2.638, 23.352], [2.156, 5.498, 20.146], [3.545, 1.431, 19.691], [4.558, 8.017, 17.511], [2.059, 7.893, 19.431], [3.807, 4.107, 21.961], [7.306, 4.106, 21.97], [5.564, 4.466, 18.192], [2.063, 6.594, 23.734], [5.662, 0.487, 16.092], [0.304, 4.11, 21.973], [7.304, 2.633, 23.356], [1.969, 0.186, 20.178], [1.815, 2.035, 18.067], [9.054, 6.593, 23.741], [3.772, 6.963, 19.579], [0.471, 1.493, 19.69], [9.153, 7.924, 19.85], [10.382, 0.477, 17.922], [10.45, 7.835, 17.722], [2.058, 3.786, 23.782], [7.308, 1.381, 21.77], [5.607, 9.583, 18.421], [3.812, 6.635, 21.776], [0.296, 1.384, 21.775], [0.027, 7.093, 14.972], [5.557, 5.224, 22.258], [0.302, 9.356, 21.976], [7.307, 6.634, 21.779], [7.335, 5.595, 17.902], [3.803, 9.355, 21.969], [9.052, 3.784, 23.79], [8.894, 4.307, 18.25], [2.264, 4.1, 18.583], [3.806, 7.886, 23.362], [2.137, 0.454, 16.83], [0.304, 7.889, 23.369], [9.054, 5.225, 22.266], [1.966, 2.868, 20.232], [5.555, 1.341, 23.722], [7.304, 7.886, 23.366], [3.803, 1.38, 21.77], [9.147, 0.194, 20.136], [7.306, 9.353, 21.971], [5.556, 6.591, 23.735], [8.989, 9.338, 18.333], [0.303, 2.637, 23.36], [0.356, 5.019, 18.368], [5.555, 10.469, 22.253], [0.306, 6.636, 21.784], [9.052, 9.036, 23.794], [2.053, 10.472, 22.259], [5.552, 3.783, 23.782], [7.311, 6.887, 19.625], [9.64, 4.45, 15.956], [5.665, 3.567, 16.241], [9.339, 2.69, 19.366], [2.052, 1.345, 23.726], [9.052, 10.473, 22.259], [7.535, 1.553, 19.725], [2.057, 5.226, 22.26], [7.733, 1.53, 14.471], [9.05, 1.342, 23.733], [8.102, 2.25, 16.812], [4.851, 7.52, 14.832], [0.495, 2.888, 12.502], [8.794, 9.891, 16.28], [0.593, 3.575, 15.549], [8.884, 6.154, 14.292], [1.452, 3.505, 13.887], [5.18, 1.986, 14.299], [5.691, 8.635, 12.51], [1.04, 9.64, 15.916], [8.886, 5.41, 20.006], [9.352, 0.994, 16.425], [4.185, 3.085, 18.753], [7.261, 8.281, 18.136], [3.104, 1.52, 15.417], [7.326, 0.215, 18.33], [7.91, 2.336, 12.964], [6.529, 2.024, 15.722], [0.834, 7.948, 16.167], [5.442, 8.204, 19.906], [6.294, 6.074, 13.2], [3.762, 5.509, 18.099], [2.495, 7.301, 16.1], [6.946, 3.276, 18.985], [3.745, 3.546, 14.806]]}, "structure_after_r2SCAN": {"cell_angstrom": [10.5, 10.5, 29.0], "elements": "O Si O Si O O Si Si O Si O Si O O O O Si O O O O Si Si O O O Si O O O O O Si O O O O Si O O O O Si O O Si Si Si O O O Si O O Si O O O O O O Si Si O O O O O Si Si Si Si O O O O O Hf O Hf O Hf O O O O Hf O O O Hf O O O Hf Hf O O O O O Hf O O O Hf O O O O O Hf Hf Hf Hf Hf Hf O O Hf O O O O Hf Hf O Hf O O Hf O Hf O O O O Hf Hf Hf O O O O Ge O Ge Y O O O O O Ge O O O O Ge Ge Ge O O O O O Y", "tags": "11000111100000111010100001100110101010001001010000001100100111111111110012121112111122121221121111122122122212211212212221221212222211112212121111111111111111111111111", "positions_angstrom": [[3.463, 9.886, 15.537], [6.739, 1.143, 10.482], [5.775, 4.204, 5.467], [0.482, 7.724, 6.11], [7.397, 4.171, 7.477], [4.289, 4.694, 12.192], [4.687, 10.016, 11.954], [5.96, 7.781, 13.719], [6.768, 3.763, 12.72], [7.151, 4.893, 6.03], [1.87, 5.605, 8.346], [2.647, 4.184, 8.356], [4.549, 8.046, 6.368], [10.038, 4.964, 7.342], [6.793, 2.476, 9.545], [9.862, 5.883, 12.433], [5.915, 6.664, 9.851], [0.224, 9.252, 5.566], [7.102, 7.832, 9.858], [6.677, 8.81, 7.481], [5.402, 0.846, 11.318], [1.114, 0.074, 6.019], [10.056, 5.0, 5.711], [2.691, 8.866, 8.272], [0.391, 0.531, 7.387], [3.114, 4.129, 9.933], [3.373, 5.391, 10.949], [0.072, 7.45, 7.686], [1.223, 1.496, 5.237], [10.253, 6.075, 9.856], [9.393, 3.113, 13.156], [8.544, 4.627, 5.206], [2.569, 9.676, 9.688], [0.797, 4.043, 5.23], [1.959, 5.992, 11.454], [3.434, 2.932, 5.522], [6.94, 10.374, 9.55], [5.918, 7.465, 6.999], [4.088, 4.281, 7.621], [10.306, 6.548, 5.228], [0.109, 2.034, 15.493], [8.363, 1.619, 7.572], [0.286, 5.98, 8.366], [0.892, 1.317, 11.899], [2.669, 10.062, 6.072], [5.94, 4.99, 12.127], [9.507, 0.617, 8.194], [7.537, 9.067, 8.827], [5.611, 6.534, 8.292], [2.092, 7.518, 6.058], [8.942, 9.605, 8.299], [4.738, 3.371, 6.424], [7.936, 1.319, 11.563], [10.018, 1.113, 9.662], [7.131, 2.637, 7.962], [1.788, 3.089, 7.484], [0.494, 3.92, 11.001], [5.706, 2.26, 7.195], [6.842, 6.506, 6.062], [7.352, 7.971, 14.416], [3.779, 9.414, 10.731], [0.871, 0.632, 10.421], [3.695, 8.303, 15.866], [4.36, 6.622, 10.467], [6.503, 5.369, 10.65], [1.093, 9.487, 10.436], [3.954, 10.562, 13.266], [2.295, 0.822, 9.579], [4.219, 0.734, 14.764], [0.359, 5.551, 11.272], [1.808, 2.898, 5.846], [3.081, 8.616, 6.706], [1.942, 4.284, 16.135], [1.858, 9.322, 23.569], [5.322, 0.829, 19.828], [5.358, 9.32, 23.565], [5.412, 5.831, 19.8], [0.22, 7.048, 19.348], [3.507, 0.342, 17.952], [3.609, 2.922, 23.131], [1.968, 5.778, 19.919], [3.357, 1.704, 19.478], [4.373, 8.254, 17.335], [1.869, 8.173, 19.217], [3.611, 4.392, 21.74], [7.11, 4.391, 21.749], [5.374, 4.73, 18.004], [1.867, 6.879, 23.513], [5.462, 0.696, 15.996], [0.108, 4.395, 21.752], [7.108, 2.918, 23.135], [1.773, 0.465, 19.958], [1.613, 2.308, 17.843], [8.858, 6.878, 23.52], [3.582, 7.241, 19.357], [0.281, 1.764, 19.476], [8.96, 8.186, 19.637], [10.203, 0.727, 17.703], [10.266, 8.094, 17.51], [1.862, 4.071, 23.561], [7.112, 1.666, 21.549], [5.419, 9.861, 18.205], [3.616, 6.92, 21.555], [0.101, 1.669, 21.554], [-0.122, 7.351, 14.73], [5.361, 5.509, 22.037], [0.106, 9.64, 21.755], [7.111, 6.918, 21.558], [7.149, 5.861, 17.691], [3.607, 9.64, 21.748], [8.856, 4.069, 23.569], [8.702, 4.565, 18.074], [2.078, 4.371, 18.363], [3.61, 8.171, 23.142], [1.924, 0.695, 16.659], [0.108, 8.174, 23.148], [8.858, 5.51, 22.045], [1.777, 3.141, 20.006], [5.36, 1.626, 23.501], [7.108, 8.171, 23.145], [3.607, 1.665, 21.549], [8.957, 0.461, 19.914], [7.11, 9.638, 21.75], [5.36, 6.876, 23.514], [8.797, 9.595, 18.128], [0.107, 2.922, 23.139], [0.163, 5.284, 18.157], [5.359, 10.754, 22.032], [0.11, 6.921, 21.563], [8.856, 9.322, 23.573], [1.857, 10.758, 22.038], [5.356, 4.068, 23.562], [7.115, 7.162, 19.411], [9.489, 4.656, 15.743], [5.522, 3.787, 16.06], [9.15, 2.95, 19.155], [1.856, 1.63, 23.506], [8.857, 10.758, 22.038], [7.348, 1.815, 19.508], [1.861, 5.511, 22.039], [7.565, 1.594, 14.388], [8.854, 1.627, 23.512], [7.942, 2.497, 16.63], [4.642, 7.677, 14.687], [0.437, 2.915, 12.398], [8.615, 10.111, 16.076], [0.449, 3.785, 15.35], [8.744, 6.316, 14.211], [1.364, 3.664, 13.724], [5.034, 2.161, 14.169], [5.644, 8.786, 12.451], [0.852, 9.89, 15.685], [8.698, 5.677, 19.801], [9.172, 1.219, 16.195], [3.992, 3.337, 18.501], [7.07, 8.545, 17.926], [2.934, 1.728, 15.247], [7.139, 0.483, 18.113], [7.84, 2.394, 12.902], [6.363, 2.218, 15.601], [0.638, 8.209, 15.955], [5.254, 8.477, 19.702], [6.168, 6.228, 13.12], [3.582, 5.769, 17.88], [2.285, 7.533, 15.954], [6.764, 3.548, 18.791], [3.609, 3.747, 14.66]]}, "run_times": ["melt and quench of 2 cells with the learned potential PET-MAD, 64 runs (167 atoms): 2,322 to 6,673 s each on 4 vCPUs (AMD EPYC, Intel Xeon).", "r²SCAN relaxation, 127 runs (167 atoms): 107 to 737 s each on 16 vCPUs (AMD EPYC, Intel Xeon).", "HSE06 single point, 4 runs (167 atoms): 471 to 529 s each on 16 vCPUs (AMD EPYC)."]}